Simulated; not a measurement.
{"formula": "Li3PrP2", "space_group": "P-3m1", "property": "band gap", "method": {"name": "HSE06, without phonons or spin–orbit coupling", "program": "our DFT code", "known_error": "In our tests on six semiconductors with 4f electrons in the core, HSE06's gap was narrower than the measured one, mostly an edge of absorption, by 0.35 eV on average and by up to 0.6."}, "notes": ["Real 4f levels can lie within the gap, and absorb light below it.", "The remaining notes are on the crystal's structure and ground state.", "Pr is calculated as trivalent, with its 4f electrons held in the core, so their moment and levels are left out. Its PAW file is pslibrary's, regenerated with an added f projector that was set by agreement with VASP."], "values": {"band_gap_eV": 0.65, "gap_type": "indirect", "valence_top_at": "Γ", "conduction_bottom_at": "L", "least_direct_gap_eV": 1.36, "least_direct_gap_at": "L"}, "structure": {"cell": {"a": 4.203, "c": 6.831}, "sites": [["Li", "1a", 0, 0, 0], ["Li", "2d", "1/3", "2/3", 0.1404], ["Pr", "1b", 0, 0, 0.5], ["P", "2d", "1/3", "2/3", 0.7614]], "relaxed_in": "r²SCAN", "starting_structure": "a calculated one, made by putting other elements into a structure from the Materials Project or the Crystallography Open Database and relaxing it with the learned potential PET-OMat"}, "ground_state": {"method": "r²SCAN", "program": "our DFT code", "energy_above_hull_meV_per_atom": 0, "band_gap_eV": 0.42, "magnetic_order_without_4f_moments": "none"}, "repeats": [{"of": "relaxation and ground state", "report": ["VASP relaxed Li₃PrP₂ again in r²SCAN, from our DFT code's structure but with its own starting spins, with VASP's own PAW files and energies of the elements. Our DFT code's values are in brackets.", "It has space group P-3m1, with a = 4.207 Å (4.203 Å), c = 6.832 Å (6.831 Å), and no atom shifted by more than 0.005 Å within the cell.", "Formation energy: −1.131 eV per atom (−1.130).", "Volume: 17.45 Å³ per atom (17.42).", "Gap in HSE06: 0.60 eV (0.65).", "Gap in r²SCAN: 0.45 eV (0.42).", "For the gap, VASP ran HSE06 on a coarse k-mesh. Its gap is corrected by the change in our DFT code's from that mesh to the ground state's, which is under 0.01 eV.", "VASP holds the 4f electrons of Pr in the core too. The f projector that our DFT code uses there was set by agreement with VASP, so this repeat isn't wholly independent."], "run_times": {"this_calculation": ["The learned potential PET-OMat, finite-difference Hessian to precondition DFT's relaxation (6 atoms): 11 s on 4 vCPUs (AMD EPYC).", "Our DFT code, HSE06 single point with band energies (6 atoms, 36 k-points, bands at 2 k-points): 10 s on 16 vCPUs (Intel Xeon)."]}}], "run_times": {"this_property": ["Our DFT code, HSE06 single point with band energies (6 atoms, 196 k-points, bands at 2 k-points): 74 s on 16 vCPUs (Intel Xeon)."]}}